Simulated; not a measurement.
{"formula": "In5Ga5Bi", "space_group": "P-6m2", "property": "relaxed structure and formation energy", "method": {"name": "r²SCAN", "program": "dft", "known_error": "On alloys and other crystals with few anions or none in our tests, it missed measured formation enthalpies by 0.05 eV per atom and volumes by 1.5% on average. Its competing phases and elements may have used any of our builds. Put on one zero, their energies agreed within 0.13 meV per atom in nine of ten, but about one magnetic run in fifty ended in another state."}, "notes": ["The values with spin–orbit coupling rest on a further run, with no atom moved. All the others leave it out.", "The hull is built from a list of measured and predicted phases of these elements, in the same method. Most of those were relaxed by a learned potential and then loosely by DFT, which in a few left the potential's cell as it was.", "Without spin–orbit coupling, which lowers free atoms of Tl, Pb, Bi and Po, the cohesive energy is too high.", "The states at the Fermi level are averaged over about 0.1 eV.", "A label such as In1 counts that element's sites, in the structure's order.", "The formation energy is relative to tetragonal In, α-Ga and rhombohedral Bi.", "Our list of phases has no other structure of this formula, so none was compared."], "values": {"formation_energy_eV_per_atom": 0.089, "energy_above_hull_meV_per_atom": 104, "cohesive_energy_eV_per_atom": 2.5, "band_gap_eV": 0.0, "states_at_fermi_level_per_eV_per_atom": 0.28, "unenhanced_sommerfeld_coefficient_mJ_per_K2_per_mol_of_atoms": 0.65, "density_g_per_cm3": 7.08, "volume_Å3_per_atom": 24.13, "magnetic_order": "none", "formation_energy_with_spin_orbit_eV_per_atom": 0.089, "band_gap_with_spin_orbit_eV": 0.0, "states_at_fermi_level_with_spin_orbit_per_eV_per_atom": 0.3, "dimensions_of_bonding": 3, "is_polar": false, "nearest_neighbours_Å": {"Ga–Ga": 2.62, "In–Ga": 2.72, "In–In": 3.05, "In–Bi": 3.12}, "neighbours": {"In1": "2 Ga at 2.72 Å (180° apart), 3 Bi at 3.32 Å and 6 In at 3.72 Å", "In2": "4 In (1 at 3.05 and 3 at 3.62 Å), 1 Bi at 3.12 Å and 9 Ga (6 at 3.25 and 3 at 3.34 Å)", "In3": "6 Ga (3 at 3.34 and 3 at 3.48 Å), 7 In (1 at 3.36, 3 at 3.62 and 3 at 3.72 Å) and 3 Bi at 3.72 Å", "Ga1": "3 Ga at 2.62 Å and 7 In (1 at 2.72, 3 at 3.34 and 3 at 3.48 Å)", "Ga2": "6 Ga (2 at 2.62, 2 at 2.66 and 2 at 3.09 Å) and 6 In (4 at 3.25 and 2 at 3.34 Å) [distorted icosahedron]", "Bi": "11 In (2 at 3.12, 3 at 3.32 and 6 at 3.72 Å)"}, "lowest_mixture_of_other_formulas": [{"formula": "Ga", "share_of_atoms": 0.455}, {"formula": "In", "share_of_atoms": 0.364}, {"formula": "InBi", "space_group": "F-43m", "share_of_atoms": 0.182, "formation_energy_eV_per_atom": -0.087, "structure_is_from": "the Materials Project"}], "energy_above_that_mixture_meV_per_atom": 104}, "structure": {"cell": {"a": 5.745, "c": 9.286}, "sites": [["In", "1a", 0, 0, 0], ["In", "2h", "1/3", "2/3", 0.336], ["In", "2i", "2/3", "1/3", 0.1809], ["Ga", "2g", 0, 0, 0.2932], ["Ga", "3k", 0.8209, 0.1791, 0.5], ["Bi", "1c", "1/3", "2/3", 0]], "relaxed_in": "r²SCAN", "before_relaxation": {"source": "a calculated one from the Alexandria database", "space_group": "P-6m2", "cell": {"a": 5.563, "c": 10.151}, "sites": [["In", "1a", 0, 0, 0], ["In", "2h", "1/3", "2/3", 0.3306], ["In", "2i", "2/3", "1/3", 0.1827], ["Ga", "2g", 0, 0, 0.2809], ["Ga", "3k", 0.8279, 0.1721, 0.5], ["Bi", "1c", "1/3", "2/3", 0]]}}, "notes_on_the_results": {"notes": ["DFT reaches this structure both by itself and after a learned potential has taken the relaxation's first steps. No distortion of lower symmetry was looked for, except any that an order of spins or orbitals brings, so the crystal may be unstable against one.", "The InBi in the mixture lies 63 meV per atom below a measured form, which is in space group P4/nmm (COD 9008957).", "No moments survive from a start with parallel spins."]}, "run_times": {"relaxation_and_ground_state": ["The learned potential PET-MAD, first guess at the structure, which DFT may not use (11 atoms): 16 s on 4 vCPUs (AMD EPYC).", "r²SCAN single point, 4 runs (11 atoms): from 6 s (144 k-points, light settings) to 14 s (48 k-points, spin-polarised) on 4 vCPUs (AMD EPYC), summing to 45 s.", "r²SCAN relaxation, 4 runs (11 atoms): from 6 s (196 k-points, 2 steps) to 27 s (196 k-points, 12 steps) on 16 vCPUs (AMD EPYC), summing to 53 s.", "r²SCAN relaxation, 2 runs (11 atoms, 75 k-points): 11 s (3 steps) and 24 s (9 steps) on 4 vCPUs (AMD EPYC).", "r²SCAN single point with band energies (11 atoms, 245 k-points, bands at 90 k-points): 14 s on 16 vCPUs (AMD EPYC).", "r²SCAN single point with density of states (11 atoms, 100 k-points, 800-point k-mesh for the density of states): 27 s on 4 vCPUs (AMD EPYC).", "r²SCAN+SOC single point with density of states (11 atoms, 100 k-points, 800-point k-mesh for the density of states): 17 s on 16 vCPUs (AMD EPYC).", "Together these used 31 vCPU-minutes."]}}